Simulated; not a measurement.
{"formula": "C8H6F3N5O2", "space_group": "P-1", "property": "relaxed structure and formation energy", "method": {"name": "r²SCAN+rVV10", "program": "dft", "known_error": "On molecular and organic crystals with hydrogen in our tests, none with a Hubbard U, it put 14 formation energies 0.1 eV per atom below their measured enthalpies, and made volumes 5% too small, on average. Its competing phases and elements may have used any of our builds. Put on one zero, their energies agreed within 0.13 meV per atom in nine of ten, but about one magnetic run in fifty ended in another state."}, "notes": ["The hull is built from a list of measured and predicted phases of these elements, in the same method. Most of those were relaxed by a learned potential and then loosely by DFT, which in a few left the potential's cell as it was.", "The formation energy leaves out zero-point energy, which matters with so much hydrogen, and in our tests those of compounds rich in N–H bonds lay 0.06 to 0.19 eV per atom below their measured enthalpies.", "The cohesive energy is relative to free atoms, and not to free molecules.", "An organic compound can lie far above the hull and still keep, since its bonds change only over high barriers.", "The groups are judged by their atoms' distances, and leave out bonds to metals.", "A label such as C1 counts that element's sites, in the structure's order.", "The formation energy is relative to graphite, H₂ molecules, O₂ molecules, N₂ molecules and F₂ molecules.", "Our list of phases has no other structure of this formula, so none was compared.", "In a crystal of molecules, the gap in r²SCAN+rVV10 was typically 35 to 45% narrower than by G₀W₀ in our tests."], "structure": {"cell": {"a": 4.588, "b": 9.172, "c": 11.75, "alpha": 92.4, "beta": 100.97, "gamma": 93.25}, "sites": [["C", "2i", 0.0133, 0.3325, 0.1576], ["C", "2i", 0.09, 0.1897, 0.3249], ["C", "2i", 0.1811, 0.3045, 0.2649], ["C", "2i", 0.2421, 0.7567, 0.8889], ["C", "2i", 0.3539, 0.6921, 0.4097], ["C", "2i", 0.3233, 0.8707, 0.8249], ["C", "2i", 0.4426, 0.8333, 0.3531], ["C", "2i", 0.4263, 0.7293, 0.9998], ["H", "2i", 0.079, 0.4238, 0.1101], ["H", "2i", 0.0306, 0.2261, 0.8013], ["H", "2i", 0.2019, 0.1608, 0.4099], ["H", "2i", 0.2269, 0.9787, 0.6716], ["H", "2i", 0.379, 0.3726, 0.3024], ["H", "2i", 0.5189, 0.9444, 0.8529], ["O", "2i", 0.2728, 0.8696, 0.2644], ["O", "2i", 0.3171, 0.1034, 0.5955], ["N", "2i", 0.1582, 0.8927, 0.7214], ["N", "2i", 0.2294, 0.2616, 0.8589], ["N", "2i", 0.3185, 0.1944, 0.955], ["N", "2i", 0.3668, 0.6207, 0.0678], ["N", "2i", 0.4118, 0.3719, 0.8428], ["F", "2i", 0.1203, 0.6153, 0.3446], ["F", "2i", 0.2814, 0.7254, 0.5136], ["F", "2i", 0.419, 0.3951, 0.5706]], "relaxed_in": "r²SCAN+rVV10", "before_relaxation": {"source": "a measured one from the Crystallography Open Database", "space_group": "P-1", "cell": {"a": 4.856, "b": 9.599, "c": 11.917, "alpha": 90.02, "beta": 101.34, "gamma": 98.55}, "sites": [["C", "2i", 0.0092, 0.3283, 0.1578], ["C", "2i", 0.0847, 0.1867, 0.3213], ["C", "2i", 0.1729, 0.3005, 0.2619], ["C", "2i", 0.2452, 0.7591, 0.8859], ["C", "2i", 0.307, 0.6964, 0.4088], ["C", "2i", 0.3249, 0.8725, 0.8225], ["C", "2i", 0.4123, 0.8308, 0.3515], ["C", "2i", 0.4275, 0.7322, 0.9951], ["H", "2i", 0.0695, 0.4055, 0.1169], ["H", "2i", 0.0837, 0.2309, 0.8202], ["H", "2i", 0.1946, 0.1666, 0.3908], ["H", "2i", 0.2163, 0.9665, 0.6823], ["H", "2i", 0.3421, 0.3593, 0.2912], ["H", "2i", 0.4928, 0.9333, 0.8498], ["O", "2i", 0.2596, 0.8648, 0.2631], ["O", "2i", 0.3498, 0.1066, 0.5989], ["N", "2i", 0.1609, 0.8959, 0.7211], ["N", "2i", 0.2418, 0.2577, 0.867], ["N", "2i", 0.3248, 0.1894, 0.9621], ["N", "2i", 0.362, 0.6227, 0.0615], ["N", "2i", 0.421, 0.3696, 0.85], ["F", "2i", 0.0773, 0.6214, 0.3486], ["F", "2i", 0.2529, 0.7236, 0.5109], ["F", "2i", 0.4955, 0.3887, 0.5715]]}}, "values": {"formation_energy_eV_per_atom": -0.433, "energy_above_hull_meV_per_atom": 286, "cohesive_energy_eV_per_atom": 4.93, "band_gap_eV": 3.55, "gap_is_direct": false, "least_direct_gap_eV": 3.77, "density_g_per_cm3": 1.79, "volume_Å3_per_atom": 10.08, "magnetic_order": "none", "covalent_groups_of_non_metals_per_formula_unit": {"C6H6N5": 1, "C2F3O2": 1}, "dimensions_of_bonding": 0, "is_polar": false, "nearest_neighbours_Å": {"H–N": 1.05, "C–H": 1.08, "C–O": 1.25, "N–N": 1.31, "C–N": 1.33, "C–F": 1.34, "C–C": 1.38}, "neighbours": {"C1 and C3": "1 H at 1.08 to 1.09 Å and 2 C at 1.38 to 1.40 Å (C–C–C 119 to 120°)", "C2 and C6": "1 H at 1.08 Å, 1 N at 1.33 to 1.34 Å and 1 C at 1.38 to 1.39 Å (N–C–C 119 to 120°)", "C4": "3 C (1 at 1.39, 1 at 1.40 and 1 at 1.45 Å)", "C5": "3 F (2 at 1.34 and 1 at 1.35 Å) and 1 C at 1.55 Å", "C7": "2 O at 1.25 Å (128° apart) and 1 C at 1.55 Å", "C8": "2 N at 1.33 and 1.35 Å and 1 C at 1.45 Å", "H1, H3, H5 and H6": "1 C at 1.08 to 1.09 Å", "H2 and H4": "1 N at 1.05 to 1.07 Å, facing 1 O at 1.57 to 1.64 Å (N–H···O 163 to 178°)", "O1 and O2": "1 C at 1.25 Å", "N1": "1 H at 1.07 Å and 2 C at 1.33 and 1.34 Å (C–N–C 123°)", "N2": "1 H at 1.05 Å and 2 N at 1.32 Å (N–N–N 114°)", "N3 and N4": "1 N at 1.31 to 1.32 Å and 1 C at 1.33 to 1.35 Å (N–N–C 102 to 106°)", "N5": "2 N at 1.31 and 1.32 Å (106° apart)", "F1, F2 and F3": "1 C at 1.34 to 1.35 Å"}, "lowest_mixture_of_other_formulas": [{"formula": "C", "share_of_atoms": 0.292}, {"formula": "NH4(HF)3F", "space_group": "R3c", "share_of_atoms": 0.25, "formation_energy_eV_per_atom": -1.365, "structure_is_from": "the Materials Project"}, {"formula": "N2", "space_group": "P4_2/mnm", "share_of_atoms": 0.167, "formation_energy_eV_per_atom": -0.047, "structure_is_from": "the Materials Project"}, {"formula": "NH4HF2", "space_group": "Pmna", "share_of_atoms": 0.167, "formation_energy_eV_per_atom": -1.183, "structure_is_from": "the Materials Project"}, {"formula": "CO2", "space_group": "Pa-3", "share_of_atoms": 0.125, "formation_energy_eV_per_atom": -1.384, "structure_is_from": "the Materials Project"}], "energy_above_that_mixture_meV_per_atom": 286}, "measured": ["Measured at 298 K: a = 4.856 Å, b = 9.599 Å, c = 11.917 Å, α = 90.02°, β = 101.34° and γ = 98.55° (Zhang, Acta Crystallographica E, 2009; COD 2223562). The relaxed volume is 10.1% smaller. In the measured cell, the relaxed fractional coordinates put the farthest atom 0.38 Å from its measured place.", "Measured: volume 11.22 Å³/atom (298 K, diffraction)."], "notes_on_the_results": {"notes": ["DFT reaches this structure both by itself and after a learned potential has taken the relaxation's first steps. No distortion of lower symmetry was looked for, except any that an order of spins or orbitals brings, so the crystal may be unstable against one.", "Its volume ends 10% smaller than in the measured structure from which it began. The calculation leaves out thermal and zero-point expansion.", "The strongest bonds, judged by their lengths, form separate C₆H₆N₅ and C₂O₂F₃ groups, and the shortest contact between those is H–O at 1.57 Å. Between atoms other than H it is O–N at 2.64 Å.", "No moments survive from a start with parallel spins.", "The band gap is indirect, from the zone-boundary point k = (0.5, −0.5, 0) to the zone-boundary point k = (0, 0.5, −0.5). The least direct gap lies at the zone-boundary point k = (0.5, −0.5, 0). Here k is in the reciprocal axes of the conventional cell."]}, "run_times": {"relaxation_and_ground_state": ["The learned potential PET-MAD, first guess at the structure, which DFT may not use (48 atoms): 25 s on 4 vCPUs (AMD EPYC).", "r²SCAN+rVV10 single point, 2 runs (48 atoms, 20 k-points, spin-polarised): 15 to 24 s each on 16 vCPUs.", "r²SCAN+rVV10 relaxation, 5 runs (48 atoms): from 9 s (20 k-points, 2 steps) to 35 s (20 k-points, 15 steps) on 16 vCPUs (AMD EPYC), summing to 1.8 min.", "r²SCAN+rVV10 single point with band energies, 3 runs (48 atoms, 20 k-points): from 10 s (bands at 15 k-points) to 22 s (bands at 99 k-points) on 16 vCPUs (AMD EPYC), summing to 43 s.", "Together these used 52 vCPU-minutes."]}}